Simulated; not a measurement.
{"formula": "Nb2Pt3S8", "space_group": "Pbam", "property": "band gap under pressure", "method": {"name": "r²SCAN, from cells of slightly less and more volume with the shape and atoms relaxed, at 0 K", "program": "dft", "known_error": "In our tests of r²SCAN on nine mostly stiff crystals without moments, the gap's dE/d ln V was on average 1.0 eV from the measured one and its dE/dP 7 meV per GPa, though a soft crystal's error per GPa can be many times that."}, "notes": ["The slopes leave out spin–orbit coupling, which can change them."], "values": {"gap_slope_with_pressure_meV_per_GPa": -75.0, "gap_slope_with_log_volume_eV": 2.19, "least_direct_gap_slope_with_log_volume_eV": 1.65, "hydrostatic_bulk_modulus_GPa": 29.2}, "structure": {"cell": {"a": 10.62, "b": 14.566, "c": 3.471}, "sites": [["Pt", "2a", 0, 0, 0], ["Pt", "4g", 0.1421, 0.2741, 0], ["Nb", "4h", 0.197, 0.8761, 0.5], ["S", "4g", 0.0301, 0.8419, 0], ["S", "4g", 0.2201, 0.999, 0], ["S", "4h", 0.0716, 0.371, 0.5], ["S", "4h", 0.2362, 0.7098, 0.5]], "relaxed_in": "r²SCAN", "starting_structure": "a guess, made by putting other elements into another crystal's structure, and relaxing or resizing it with learned potentials"}, "ground_state": {"method": "r²SCAN", "program": "dft", "energy_above_hull_meV_per_atom": 0, "band_gap_eV": 0.61, "band_gap_with_spin_orbit_eV": 0.55, "magnetic_order": "none"}, "notes_on_the_results": {"notes": ["With 2% less and more volume (steps of 0.02 in ln V), and the shape and atoms relaxed, the pressure changes by +0.61 and −0.56 GPa, which is a bulk modulus of 29.2 GPa. Each 1% of volume changes a by 0.56%, b by 0.33% and c by 0.11%.", "The r²SCAN gap changes by −42 meV when squeezed and by +45 meV when stretched, so dE/d ln V is 2.19 eV and dE/dP is −75.0 meV per GPa.", "The least direct gap changes by −32 meV when squeezed and by +35 meV when stretched, so its dE/d ln V is 1.65 eV and its dE/dP is −56.6 meV per GPa.", "The remaining notes are on the crystal's structure and ground state.", "At its size, the gap in r²SCAN is typically 20 to 40% too narrow, by our tests, and can be under half the real one."]}, "run_times": {"this_property": ["r²SCAN relaxation in a fixed cell, 6 runs (26 atoms, 84 k-points): from 20 s (3 steps) to 46 s (6 steps) on 16 vCPUs (AMD EPYC), summing to 3.1 min.", "r²SCAN single point with band energies, 3 runs (26 atoms, 60 k-points, bands at 54 k-points): 13 to 19 s each on 16 vCPUs (AMD EPYC), summing to 47 s.", "Together these used 62 vCPU-minutes."]}}